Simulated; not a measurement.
{"formula": "Hf3VZn8", "space_group": "R3m", "property": "plasma frequency and Fermi velocity", "method": {"name": "r²SCAN", "program": "The DFT code and BoltzTraP2 26.3.1", "known_error": "In our tests on 28 metals, its plasma frequencies missed the measured ones by 13% in the median and were mostly too high, most of all in the magnets Fe and FeSn, at 1.7 and 2.6 times the measured."}, "notes": ["BoltzTraP2 interpolated the bands from 826 irreducible k-points. The sums over the Fermi surface are at 300 K, without spin–orbit coupling. The plasma frequency is Drude's, unscreened. All electrons are taken to have one mean free path λ, which isn't calculated. Correlations that make electrons heavier are left out.", "These are the figures of the magnetic order that is given, and can change much with that order.", "The remaining notes are on the crystal's structure and ground state.", "r²SCAN can give a metal moments that are too large, or that the real one lacks, and can choose the wrong order."], "structure": {"cell": {"a": 5.084, "c": 25.059}, "sites": [["Hf", "3a", 0, 0, 0], ["Hf", "3a", 0, 0, 0.127], ["Hf", "3a", 0, 0, 0.5054], ["V", "3a", 0, 0, 0.6282], ["Zn", "3a", 0, 0, 0.3149], ["Zn", "3a", 0, 0, 0.815], ["Zn", "9b", 0.1669, 0.8331, 0.3978], ["Zn", "9b", 0.1669, 0.8331, 0.8985]], "relaxed_in": "r²SCAN", "starting_structure": "a calculated one, made by putting other elements into a structure from the Materials Project or the Crystallography Open Database and relaxing it with the learned potential PET-OMat"}, "values": {"plasma_frequency_eV": 2.56, "rms_fermi_velocity_1e5_m_per_s": 3.54, "resistivity_times_mean_free_path_1e-16_ohm_m2": 29.0, "lowest_plasma_frequency_eV": 2.23, "highest_plasma_frequency_eV": 2.71, "resistivity_times_mean_free_path_along_best_axis_1e-16_ohm_m2": 25.5, "resistivity_times_mean_free_path_along_worst_axis_1e-16_ohm_m2": 39.8, "spin_polarisation_of_current_percent": -35}, "ground_state": {"method": "r²SCAN", "program": "dft", "energy_above_hull_meV_per_atom": 3, "magnetic_order": "ferromagnetic"}, "notes_on_the_results": {"notes": ["The plasma frequency is 2.71 eV in the ab plane and 2.23 along c, with a root mean square of 2.56.", "The resistivity times λ is 25.5 × 10⁻¹⁶ Ω m² in the ab plane and 39.8 along c, with a harmonic mean of 29.0.", "The mean plasma frequency is 1.46 eV for the majority spin and 2.10 eV for the minority spin, which add in squares. In these sums the two spins have 0.16 and 0.16 states per eV and atom, with root-mean-square velocities of 2.86 and 4.10 × 10⁵ m/s. With one relaxation time, the current's spin polarisation is 35%, in favour of the minority spin."]}, "run_times": {"this_property": ["r²SCAN single point with band energies, 7 runs (12 atoms, 500 k-points, spin-polarised): from 30 s (bands at 58 k-points) to 2.0 min (bands at 826 k-points) on 16 vCPUs (AMD EPYC), summing to 8.7 min.", "BoltzTraP2, band interpolation and Boltzmann transport, 4 runs (12 atoms, 13 bands): from 5 s (58 irreducible k-points) to 7 s (826 irreducible k-points) on 4 vCPUs (AMD EPYC), summing to 25 s.", "Together these used 2.4 vCPU-hours."]}}